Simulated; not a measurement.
{"formula": "V2C", "space_group": "Pbcn", "property": "sound speeds, the Debye temperature, and rough estimates of the thermal conductivity", "method": {"name": "Christoffel's equation for sound, starting from the crystal as relaxed in optB88-vdW", "program": "VASP 6.6.1", "run_in": "optB88-vdW", "by_quantity": ["Debye temperature, longitudinal speed of sound, transverse speed of sound: optB88-vdW, from the elastic constants"], "in_general": "The elastic constants, from strained cells in the ground state's own method, give the speeds and the Debye temperature. Cahill's model gives the conductivity of a glass, and Slack's formula a rough one for the crystal, with no scattering calculated and the anharmonicity guessed from Poisson's ratio. In our test on 51 measured crystals, with r²SCAN's elastic constants, Slack's was typically off by a factor of 2.6, either way. The ground state's own program gives the stresses. Our own scripts fit the elastic constants to them, and apply the published formulas."}, "structure": {"cell": {"a": 4.527, "b": 5.747, "c": 5.028}, "sites": [["V", "8d", 0.2431, 0.1169, 0.076], ["C", "4c", 0, 0.3736, 0.25]], "relaxed_in": "optB88-vdW", "starting_structure": "a measured one from the Crystallography Open Database"}, "values": {"longitudinal_sound_speed_of_a_polycrystal_in_km/s": 8.32, "shear_sound_speed_of_a_polycrystal_in_km/s": 4.48, "Debye_mean_of_the_sound_speeds_in_km/s": 4.99, "highest_sound_speed_in_any_direction_in_km/s": 8.52, "lowest_sound_speed_in_any_direction_in_km/s": 4.05, "acoustic_impedance_of_a_polycrystal_in_MRayl": 48.1, "Debye_temperature_from_the_elastic_constants_in_K": 670, "least_lattice_thermal_conductivity_at_300_K_by_Cahill's_model_in_W/(m_K)": 1.44, "lattice_thermal_conductivity_at_300_K_by_Slack's_formula_in_W/(m_K)": null}, "notes_on_the_results": {"notes": ["Sound, from the elastic constants by VASP's optB88-vdW: in a polycrystal 8.32 km/s lengthwise and 4.48 in shear, from a bulk modulus of 245 GPa, a shear modulus of 116 GPa and a density of 5.78 g/cm³. Its acoustic impedance is 48.1 MRayl.", "The three waves' speeds in km/s are 8.34, 4.75 and 4.59 along a; 8.03, 4.75 and 4.40 along b; 8.41, 4.59 and 4.40 along c. Over all directions they range from 4.05 to 8.52.", "Debye temperature: 670 K, from a mean speed of 4.99 km/s, which is over the single crystal's directions and weights the slowest waves most.", "Cahill's model gives 1.44 W/(m K) at 300 K for the conductivity that its lattice would have as a glass, which is roughly the least that it could have.", "In optB88-vdW it is a metal, whose electrons carry and scatter heat, so Slack's estimate is left out."]}, "run_times": {"this_calculation": ["The learned potential PET-OMat, finite-difference Hessian to precondition DFT's relaxation, 6 runs (12 atoms): 26 to 35 s each on 4 vCPUs (AMD EPYC), summing to 2.9 min.", "VASP, optB88-vdW relaxation in a fixed cell for the elastic constants, 6 runs (12 atoms, 1,560 k-points, 3 steps): 26 to 40 min each on 16 vCPUs, summing to 3.1 h.", "Together these used 50 vCPU-hours."]}}